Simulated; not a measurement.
{"formula": "In2S3", "space_group": "R-3c", "property": "pair of antisites", "of": {"defect": "In and S on each other's sites", "ends_as": "another defect, in which an exchanged atom lies far from the site that it was given", "charge": 0}, "method": {"name": "r²SCAN supercell, relaxed in a fixed cell", "program": "dft", "known_error": "It wasn't checked against measurement; in seven tests a larger cell changed it by up to 0.34 eV, and may change it by more where the two atoms aren't neighbours or leave their sites."}, "notes": ["Two nearby atoms of unlike elements, from among In and S, were exchanged in a supercell of 60 atoms that repeats every 11.7 Å, and all atoms were relaxed in the fixed cell.", "Only the neutral defect was calculated, though in a crystal with a gap a charged one may cost less.", "The remaining notes are on the crystal's structure and ground state.", "The measured crystal that matches it was made under high pressure, and may be only metastable at normal pressure.", "A real form can lie above another if it is made at high pressure or temperature. DFT can also misrank two forms, as r²SCAN puts rutile above anatase, and hcp Co above bcc."], "caution": "Some of these results are doubtful; see the notes after them.", "structure": {"cell": {"a": 6.6, "c": 17.729}, "sites": [["In", "12c", 0, 0, 0.1456], ["S", "18e", 0.2996, 0, 0.25]], "relaxed_in": "r²SCAN", "starting_structure": "a measured one from the Crystallography Open Database"}, "values": {"energy_to_exchange_two_nearby_atoms_eV": 3.58}, "ground_state": {"method": "r²SCAN", "program": "dft", "energy_above_hull_meV_per_atom": 21, "magnetic_order": "none"}, "notes_on_the_results": {"notes": ["The cheapest pair is In–S (2.57 Å), whose exchange takes 3.58 eV.", "The exchanged S ends 1.5 Å and the exchanged In ends 1.4 Å from the site that it was given, so the energy is that of what the swap turns into, and not of a plain pair of antisites. The distances that shorten by 0.4 Å or more, to under 3.6 Å, are 1 S–S from 2.57 to 2.11 Å, 1 In–S from 3.76 to 2.58 Å, 1 In–S from 3.58 to 2.71 Å, 1 In–S from 4.40 to 3.28 Å, 1 In–S from 4.02 to 3.48 Å, 1 S–S from 4.68 to 3.29 Å and 1 more, which may include new bonds. Besides, 1 S and 1 In move by 1.4 to 1.5 Å.", "The crystal's gap in r²SCAN is 1.01 eV, and the swap leaves 2.0 electrons in it, about 0.4 eV above the valence band, and 2.0 electrons in it, about 0.8 eV above the valence band. Further filled levels lie up to about 0.1 eV above the valence band. In so small a cell, the swap's energy can lie 0.5 eV from a lone one's.", "A learned potential (PET-OMat) gave DFT its first guess, and found no other low minimum by pushing the atoms around this pair, leaving aside any in which it goes back. A further pair was relaxed only with that potential, which puts In–S (2.71 Å) higher, though it can misrank them. The relaxation kept any symmetry that the pair has, which may be all that stops its atoms from going back.", "The remaining notes are on the crystal's structure and ground state.", "The crystal lies 21 meV per atom above another structure of this formula, a measured one (COD 4000813) in space group I4_1/amd.", "At its size, the gap in r²SCAN is typically 20 to 40% too narrow, by our tests, and can be under half the real one."]}, "run_times": {"this_property": ["The learned potential PET-OMat, relaxations of a supercell with an antisite pair (60 atoms, 2 defect positions): 36 s on 16 vCPUs (Intel Xeon).", "r²SCAN relaxation in a fixed cell, 2 runs (60 atoms, 8 k-points): 32 s (4 steps) and 1.9 min (9 steps) on 16 vCPUs.", "r²SCAN single point, 3 runs (60 atoms): from 41 s (8 k-points, spin-polarised) to 50 s (18 k-points) on 16 vCPUs (AMD EPYC), summing to 2.2 min.", "r²SCAN single point, 2 runs (10 atoms): 12 s (48 k-points) and 16 s (108 k-points) on 4 vCPUs (AMD EPYC).", "Together these used 86 vCPU-minutes.", "Its runs, timed or not, include those on the perfect crystal."]}}